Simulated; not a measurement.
{"formula": "K3Th2NpN6", "space_group": "C2/m", "property": "electric field gradients and quadrupole couplings", "method": {"name": "r²SCAN", "program": "dft", "known_error": "In our tests on 74 crystals, 83 quadrupole couplings of various elements lay typically 10% from the measured ones, and within 25% four times in five, though small ones can be far off."}, "notes": ["The gradients are for atoms at rest. Vzz is the tensor's principal value of largest size. A coupling is the size of eQVzz/h, for the isotope's tabulated quadrupole moment Q (Stone, IAEA, INDC(NDS)-0833, 2021). A site's number counts its element's sites in the structure's order. The gradients are calculated with harder PAW data than usual, which can change the gradients at elements other than Np by about a tenth.", "Spin–orbit coupling is left out, which can move the gradients at and beside Th and Np. In our tests it moved some heavy elements' by next to nothing, and Bi's in Bi₂Se₃ by over half.", "The remaining notes are on the crystal's structure and ground state.", "With spin–orbit coupling a gap in r²SCAN is usually too narrow, so it needn't be nearer the real one than the gap without."], "values": {"sites": {"K1": {"Vzz_1e21_V_per_m2": -4.69, "asymmetry": 0.22, "isotope": "39K", "quadrupole_coupling_size_MHz": 6.84, "highest_NQR_line_MHz": 3.45}, "K2": {"Vzz_1e21_V_per_m2": -4.32, "asymmetry": 0.03, "isotope": "39K", "quadrupole_coupling_size_MHz": 6.3, "highest_NQR_line_MHz": 3.15}, "Th": {"Vzz_1e21_V_per_m2": 66.5, "asymmetry": 0.02, "isotope": "229Th", "quadrupole_coupling_size_MHz": 5001, "highest_NQR_line_MHz": 1500}, "Np": {"Vzz_1e21_V_per_m2": 66.9, "asymmetry": 0.01, "Vzz_axis": "at 61° to its shortest bond (to N)"}, "N1": {"Vzz_1e21_V_per_m2": 1.69, "asymmetry": 0.58, "isotope": "14N", "quadrupole_coupling_size_MHz": 0.834, "highest_NQR_line_MHz": 0.747}, "N2": {"Vzz_1e21_V_per_m2": 1.77, "asymmetry": 0.57, "isotope": "14N", "quadrupole_coupling_size_MHz": 0.875, "highest_NQR_line_MHz": 0.781}}}, "structure": {"cell": {"a": 6.278, "b": 10.882, "c": 6.748, "beta": 107.99}, "sites": [["K", "2a", 0, 0, 0], ["K", "4g", 0, 0.3393, 0], ["Th", "4h", 0, 0.1668, 0.5], ["Np", "2d", 0, 0.5, 0.5], ["N", "4i", 0.255, 0, 0.6641], ["N", "8j", 0.2041, 0.3505, 0.6652]], "relaxed_in": "r²SCAN", "starting_structure": "a calculated one from the Alexandria database"}, "ground_state": {"method": "r²SCAN", "program": "dft", "energy_above_hull_meV_per_atom": 38, "magnetic_order": "none"}, "notes_on_the_results": {"notes": ["The remaining notes are on the crystal's structure and ground state.", "At its size, the gap in r²SCAN is typically 20 to 40% too narrow, by our tests, and can be under half the real one."]}, "run_times": {"this_property": ["r²SCAN single point with electric field gradients (12 atoms, 180 k-points, 800 eV cutoff): 75 s on 4 vCPUs (Intel Xeon)."]}}